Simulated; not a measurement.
{"formula": "Sb2Se3", "space_group": "Pnma", "property": "sound speeds, the Debye temperature, and rough estimates of the thermal conductivity", "method": {"name": "Christoffel's equation for sound, starting from the crystal as relaxed in PBE+D3", "program": "dft", "run_in": "PBE+D3", "by_quantity": ["Debye temperature, longitudinal speed of sound, transverse speed of sound: PBE+D3, from the elastic constants"], "in_general": "The elastic constants, from strained cells in the ground state's own method, give the speeds and the Debye temperature. Cahill's model gives the conductivity of a glass, and Slack's formula a rough one for the crystal, with no scattering calculated and the anharmonicity guessed from Poisson's ratio. In our test on 51 measured crystals, with r²SCAN's elastic constants, Slack's was typically off by a factor of 2.6, either way. The ground state's own program gives the stresses. Our own scripts fit the elastic constants to them, and apply the published formulas."}, "structure": {"cell": {"a": 11.665, "b": 3.989, "c": 11.36}, "sites": [["Sb", "4c", 0.0196, 0.25, 0.1707], ["Sb", "4c", 0.3486, 0.25, 0.96], ["Se", "4c", 0.0559, 0.25, 0.6326], ["Se", "4c", 0.2162, 0.25, 0.3015], ["Se", "4c", 0.3712, 0.25, 0.5533]], "relaxed_in": "PBE+D3", "starting_structure": "a measured one from the Crystallography Open Database"}, "values": {"longitudinal_sound_speed_of_a_polycrystal_in_km/s": 2.97, "shear_sound_speed_of_a_polycrystal_in_km/s": 1.64, "Debye_mean_of_the_sound_speeds_in_km/s": 1.79, "highest_sound_speed_in_any_direction_in_km/s": 3.65, "lowest_sound_speed_in_any_direction_in_km/s": 1.05, "acoustic_impedance_of_a_polycrystal_in_MRayl": 17.9, "Debye_temperature_from_the_elastic_constants_in_K": 179, "least_lattice_thermal_conductivity_at_300_K_by_Cahill's_model_in_W/(m_K)": 0.38, "lattice_thermal_conductivity_at_300_K_by_Slack's_formula_in_W/(m_K)": 0.8}, "notes_on_the_results": {"notes": ["Sound, from the elastic constants by the DFT code's PBE+D3: in a polycrystal 2.97 km/s lengthwise and 1.64 in shear, from a bulk modulus of 31.5 GPa, a shear modulus of 16.3 GPa and a density of 6.04 g/cm³. Its acoustic impedance is 17.9 MRayl.", "The three waves' speeds in km/s are 2.49, 1.83 and 1.05 along a; 3.65, 2.10 and 1.05 along b; 3.13, 2.10 and 1.83 along c. Over all directions they range from 1.05 to 3.65.", "Debye temperature: 179 K, from a mean speed of 1.79 km/s, which is over the single crystal's directions and weights the slowest waves most.", "Cahill's model gives 0.38 W/(m K) at 300 K for the conductivity that its lattice would have as a glass, which is roughly the least that it could have.", "Slack's formula gives 0.85 W/(m K) at 300 K, for 20 atoms in the primitive cell and a Grüneisen parameter of 1.65, which is only guessed from Poisson's ratio, 0.28. No scattering of phonons was calculated."]}, "run_times": {"this_calculation": ["PBE+D3 relaxation in a fixed cell for the elastic constants, 7 runs (20 atoms, 108 k-points): from 41 s (3 steps) to 4.6 min (7 steps) on 16 vCPUs, summing to 16 min.", "PBE+D3 single point for the elastic constants (20 atoms, 108 k-points): 33 s on 4 vCPUs (Intel Xeon).", "Together these used 4.4 vCPU-hours."]}}